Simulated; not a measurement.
{"formula": "VBr3", "space_group": "P-1", "property": "magnetocrystalline anisotropy and orbital moments", "method": {"name": "r²SCAN with spin–orbit coupling, by second variation with a local stand-in for r²SCAN's exchange–correlation kernel in the spins' response", "program": "dft", "known_error": "On insulators with first-row d³ or high-spin d⁵ ions in our tests, it missed the measured anisotropy by up to 0.35 meV per magnetic atom."}, "notes": ["These values belong to the calculated collinear order, which may well not be the real one, and another order would have others.", "The finest k-mesh has 1,440 points, with 126 empty bands and a smearing of 0.1 eV.", "An element's sites are numbered as they come in the structure.", "The remaining notes are on the crystal's structure and ground state.", "In our tests on five chlorides and bromides, the gap in r²SCAN with a U was up to 1.5 eV too narrow.", "r²SCAN+U+rVV10 can choose the wrong magnetic order, or give one to a crystal that really has none.", "With a U, an order of the d orbitals can distort a crystal far more than it really does."], "caution": "Some of these results are doubtful; see the notes after them.", "values": {"anisotropy_constant_MJ_per_m3": null}, "structure": {"cell": {"a": 6.395, "b": 6.395, "c": 7.148, "alpha": 90.1, "beta": 116.46, "gamma": 118.97}, "sites": [["V", "2i", 0.1714, 0.3291, 0.0008], ["Br", "2i", 0.0097, 0.4313, 0.2367], ["Br", "2i", 0.3057, 0.08, 0.2385], ["Br", "2i", 0.3384, 0.2735, 0.7612]], "relaxed_in": "r²SCAN+U+rVV10 (U = 1 eV on V)", "starting_structure": "a calculated one from the Materials Cloud three-dimensional crystals database, as copied in the data set Massive Atomic Diversity"}, "ground_state": {"method": "r²SCAN+U+rVV10", "program": "dft", "energy_above_hull_meV_per_atom": 0, "magnetic_order": "ferromagnetic", "kind_of_order_is_decided_in_this_method": false}, "notes_on_the_results": {"notes": ["None of the figures below is given as a value, since r²SCAN loses the gap that the crystal has in its ground state.", "Spin–orbit coupling is added to the collinear state by second variation. In r²SCAN the spin moments within atomic spheres are V 1.89, Br1 −0.05, Br3 −0.05, Br2 −0.05 μB. This calculation leaves out the U, so its moments and gap differ from the ground state's. The net spin moment gives μ₀M = 0.21 T.", "The easiest direction comes out as [−0.29 −0.41 1]. Spins along [−0.73 1 −0.11] cost 0.133 meV per magnetic atom more, and along [1 0.76 0.57], the hardest, 0.479. The barrier between the first two is K = 0.194 MJ/m³, to within about 0.100 from the k-points and their smearing.", "Orbital moments within atomic spheres, in second variation, with the spins along [−0.29 −0.41 1] and then along [−0.73 1 −0.11], and positive where parallel to the atom's spin: V −0.098 and −0.044; Br1 0.005 and 0.009; Br3 0.007 and 0.004; Br2 0.005 and 0.006 μB.", "The remaining notes are on the crystal's structure and ground state.", "The crystal's relaxation began in space group R-3 with 8 atoms in the primitive cell, and didn't keep that symmetry.", "Only estimates put some other structures of this formula higher, so one may still be lower. They rest partly on a stored DFT result in the DFT code's r²SCAN+U, shifted by a fit to the scale of the DFT code's r²SCAN+U+rVV10, and partly on structures that a learned potential relaxed, and DFT didn't.", "The magnetic order is undecided, since the lowest states are too close to rank with confidence.", "The gap depends on the order: in r²SCAN+U+rVV10 and on the same k-points, another state, with opposed spins and no net moment, has a gap that is 0.31 eV wider."]}, "run_times": {"this_property": ["r²SCAN single point with force-theorem magnetic anisotropy, 3 runs (8 atoms, spin-polarised): from 42 s (80 k-points) to 4.7 min (180 k-points, 1,440-point k-mesh for the non-self-consistent bands) on 16 vCPUs (AMD EPYC), summing to 6.6 min.", "pymatgen, Ewald sums of magnetic dipoles: 1 s on 4 vCPUs (AMD EPYC).", "Together these used 1.8 vCPU-hours."]}}